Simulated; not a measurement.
{"formula": "Cu3Te4", "space_group": "C2/m", "property": "plasma frequency and Fermi velocity", "method": {"name": "r²SCAN", "program": "The DFT code and BoltzTraP2 26.3.1", "known_error": "In our tests on 28 metals, its plasma frequencies missed the measured ones by 13% in the median and were mostly too high, most of all in the magnets Fe and FeSn, at 1.7 and 2.6 times the measured."}, "notes": ["BoltzTraP2 interpolated the bands from 7922 irreducible k-points. The sums over the Fermi surface are at 300 K, without spin–orbit coupling. The plasma frequency is Drude's, unscreened. All electrons are taken to have one mean free path λ, which isn't calculated. Correlations that make electrons heavier are left out."], "values": {"plasma_frequency_eV": 5.84, "rms_fermi_velocity_1e5_m_per_s": 7.42, "resistivity_times_mean_free_path_1e-16_ohm_m2": 11.3, "lowest_plasma_frequency_eV": 5.12, "highest_plasma_frequency_eV": 6.72, "resistivity_times_mean_free_path_along_best_axis_1e-16_ohm_m2": 9.03, "resistivity_times_mean_free_path_along_worst_axis_1e-16_ohm_m2": 13.5}, "structure": {"cell": {"a": 12.642, "b": 4.131, "c": 7.121, "beta": 123.57}, "sites": [["Cu", "2a", 0, 0, 0], ["Cu", "4i", 0.2516, 0, 0.2601], ["Te", "4i", 0.1195, 0, 0.4665], ["Te", "4i", 0.3772, 0, 0.0474]], "relaxed_in": "r²SCAN", "starting_structure": "a calculated one from the Open Quantum Materials Database"}, "ground_state": {"method": "r²SCAN", "program": "dft", "energy_above_hull_meV_per_atom": 100, "magnetic_order": "none"}, "notes_on_the_results": {"notes": ["The plasma frequency is 6.72 eV at 5° from the normal to the bc plane, 5.57 at 5° from c and 5.12 along b, with a root mean square of 5.84. On their own k-mesh, these sums have 0.52 states per eV and atom at the Fermi level.", "The resistivity times λ is 9.03 × 10⁻¹⁶ Ω m² at 2° from the normal to the bc plane, 12.6 at 2° from c and 13.5 along b, with a harmonic mean of 11.3.", "The remaining notes are on the crystal's structure and ground state.", "Another structure of this formula, one from Alexandria in space group C2/m too but with its atoms arranged differently, lies 45 meV per atom below the crystal."]}, "run_times": {"this_property": ["r²SCAN single point with band energies, 15 runs (7 atoms, 288 k-points): from 10 s (bands at 152 k-points) to 42 s (bands at 1,320 k-points) on 16 vCPUs (Intel Xeon), summing to 6.7 min.", "BoltzTraP2, band interpolation and Boltzmann transport, 4 runs (7 atoms, 6 bands): from 6 s (152 irreducible k-points) to 42 s (2,886 irreducible k-points) on 4 vCPUs (AMD EPYC), summing to 63 s.", "BoltzTraP2, band interpolation and Boltzmann transport (7 atoms, 6 bands, 7,922 irreducible k-points): 2.8 min on 32 vCPUs (Intel Xeon).", "Together these used 3.3 vCPU-hours."]}}